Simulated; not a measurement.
{"material": "amorphous H₄₀C₃₅Si₂₅ at 1.573 g/cm³", "family": "covalent amorphous films", "design": {"base": "C", "second": "H", "second_percent": 40, "third": "Si", "third_percent": 25, "fourth": null, "fourth_percent": 0, "packing": 70}, "nominal_atomic_percent": {"C": 35.0, "H": 40.0, "Si": 25.0}, "method": "One cell of this glass, which learned potentials quenched from the melt and DFT then relaxed. One cell's values scatter about the glass's. Springs hindered gas molecules from forming while it was hot, and where there is Si they also hinder any O from bonding to C or H. The density is an input. So fast a quench leaves far more dangling bonds than a real film has, and the composition may really crystallise or unmix. VASP then calculated the cells in r²SCAN+rVV10 at one k-point, without spin. A cell counts as relaxed if no force is over 0.15 eV/Å. A learned potential proposes how the ions follow a strain or a field, and directions in which it slides are pinned. That can leave one cell's modulus a fifth too high. The moduli are Voigt's averages, an upper bound. Neighbours are counted within 0.4 Å of the sum of their covalent radii but not across four-membered rings, and their means are over the atoms other than hydrogen. The mean bond length averages each kind of bond's median, and leaves out bonds to hydrogen. The formation energy is from the elements' crystals and molecules, whose runs had their own cutoff and k-meshes, with no correction. The electrons' responses are plain r²SCAN's. The spectrum is of independent electrons on a finer mesh, with the empty bands raised by HSE06's shift. The index is at 633 nm, from ε∞ in a finite field, with that spectrum's dispersion. A defect's absorption can pull a cell's index below √ε∞.", "check_against_measurements": {"summary": "Against measurements on deposited films, at their measured densities, this method's mean error, and its root-mean-square error in a change, were: Young's modulus 15% high and 31% (9 cases, and 4 with no value); index 31% high and 76% (10 cases, and 7 with no value); dielectric constant κ 4% low and 23% (13 cases, and 1 with no value). Over amorphous materials of all sorts, they were 1% high and 2% for 50 bond lengths, and 1% high and 13% for 53 coordination numbers. The index did no better than predicting no change. No formation energy or thermal conductivity was compared.", "properties": {"Young's modulus": {"bar": "missed, with an error in a change of 31%, against a bar of 22% and 143% for predicting no change", "least_change_taken_as_resolved": "37%"}, "dielectric constant κ": {"bar": "missed, with an error in a change of 23%, against a bar of 15% and 40% for predicting no change", "least_change_taken_as_resolved": "27%"}, "mean bond length": {"bar": "missed, with an error in a change of 2.7% among films, against a bar of 2% and 22% for predicting no change", "least_change_taken_as_resolved": "4%"}, "mean coordination number": {"bar": "missed, with an error in a change of 13% (15% among films), against a bar of 10% and 69% for predicting no change", "least_change_taken_as_resolved": "17%"}}, "failed": {"refractive index": "an error in a change of 76%, against a bar of 3.5% and 18% for predicting no change"}}, "atoms_in_the_cell": {"C": 49, "H": 56, "Si": 35}, "density_g_per_cm3": 1.573, "youngs_modulus_gpa": 59.902, "mean_coordination": 3.952, "mean_bond_length_angstrom": 1.876, "formation_energy_ev_per_atom": 0.017, "pressure_gpa": -1.968, "bulk_modulus_gpa": 33.59, "shear_modulus_gpa": 24.902, "failures": [], "structure_from_the_learned_potential": {"cubic_cell_side_angstrom": 11.978, "positions_angstrom": {"C": [[6.706, 3.444, 7.826], [0.777, 11.779, 3.895], [11.831, 9.643, 9.967], [5.983, 4.276, 5.047], [5.059, 11.004, 6.47], [3.151, 9.809, 2.56], [10.617, 10.047, 2.78], [0.799, 8.203, 0.332], [4.397, 11.776, 1.389], [2.524, 4.242, 8.572], [9.673, 6.449, 9.819], [4.33, 8.026, 7.245], [8.463, 7.983, 6.144], [2.388, 2.016, 1.368], [1.496, 1.276, 10.557], [5.172, 7.04, 3.921], [10.87, 1.512, 5.827], [1.182, 0.785, 6.787], [2.755, 10.323, 11.175], [2.876, 11.702, 8.642], [5.593, 7.614, 7.487], [2.629, 10.178, 8.28], [0.604, 6.753, 4.745], [1.802, 3.342, 5.345], [8.395, 8.425, 11.842], [8.41, 0.958, 7.346], [4.133, 2.259, 6.615], [11.275, 1.155, 1.464], [4.271, 2.725, 3.252], [6.58, 10.41, 6.655], [1.004, 11.208, 0.899], [6.073, 0.541, 8.757], [6.454, 1.539, 5.036], [3.306, 5.518, 5.987], [9.72, 2.15, 5.011], [3.051, 5.647, 8.892], [11.43, 9.94, 5.877], [1.288, 7.712, 7.367], [2.538, 9.413, 5.259], [10.016, 6.469, 8.315], [8.651, 10.392, 9.085], [2.148, 5.052, 2.856], [3.494, 0.376, 4.211], [11.099, 9.589, 7.372], [8.773, 11.483, 4.628], [11.172, 0.398, 8.838], [8.353, 8.892, 8.754], [8.557, 8.767, 4.832], [6.104, 10.805, 3.674]], "H": [[1.129, 0.829, 3.742], [1.343, 8.126, 1.272], [4.2, 0.756, 10.838], [8.37, 7.668, 0.651], [2.214, 0.616, 6.508], [9.34, 8.965, 11.924], [3.898, 4.27, 0.963], [2.952, 3.494, 9.242], [9.608, 3.207, 5.274], [9.439, 5.435, 10.155], [11.731, 7.96, 0.536], [9.313, 5.824, 7.779], [5.988, 3.964, 8.464], [8.082, 2.101, 9.851], [10.995, 6.027, 8.128], [2.522, 5.994, 2.443], [11.653, 6.446, 5.245], [5.762, 6.58, 7.807], [9.906, 2.109, 3.937], [1.12, 4.975, 2.479], [6.97, 6.88, 10.084], [8.382, 10.641, 10.119], [3.144, 8.691, 4.699], [0.336, 6.871, 3.69], [8.309, 6.915, 5.963], [11.192, 9.133, 2.584], [10.539, 6.766, 10.408], [7.512, 4.13, 7.565], [4.101, 5.593, 9.198], [5.134, 7.998, 4.44], [10.112, 2.808, 8.161], [7.58, 9.126, 0.051], [5.838, 0.3, 9.796], [9.738, 9.986, 2.132], [6.729, 11.443, 3.032], [1.918, 2.285, 10.514], [2.84, 8.772, 2.662], [11.323, 8.697, 10.204], [3.074, 2.037, 0.495], [4.988, 9.724, 9.645], [4.411, 7.059, 3.139], [0.493, 6.98, 7.527], [2.523, 6.07, 9.747], [4.957, 0.165, 0.533], [6.148, 6.933, 3.45], [10.934, 0.786, 9.835], [1.444, 4.204, 8.717], [5.626, 9.268, 1.442], [8.417, 8.131, 3.955], [0.135, 3.322, 7.371], [3.407, 7.948, 9.985], [11.091, 2.047, 2.067], [8.766, 11.813, 3.578], [6.97, 3.08, 2.622], [1.186, 7.432, 11.639], [10.405, 0.993, 0.818]], "Si": [[4.466, 0.486, 7.688], [7.34, 1.908, 8.574], [9.994, 10.017, 4.583], [3.312, 2.149, 4.847], [9.713, 8.206, 7.568], [8.246, 7.645, 10.152], [2.832, 10.748, 0.997], [3.54, 9.406, 9.796], [0.482, 2.42, 6.237], [7.401, 10.258, 4.888], [3.141, 3.645, 2.088], [8.245, 1.079, 5.473], [1.891, 5.201, 4.72], [11.961, 11.851, 5.602], [3.694, 1.115, 2.471], [10.574, 10.628, 8.848], [1.098, 0.62, 8.662], [4.96, 10.254, 2.335], [7.488, 11.453, 7.962], [2.95, 0.075, 10.446], [2.941, 6.784, 7.383], [4.911, 5.608, 5.086], [3.666, 9.716, 6.748], [0.933, 9.908, 11.505], [10.171, 1.423, 7.607], [6.039, 2.972, 3.773], [2.993, 3.77, 6.81], [0.947, 1.085, 0.466], [5.245, 0.014, 4.853], [0.945, 8.483, 5.645], [7.102, 8.693, 7.314], [0.842, 9.27, 8.333], [2.433, 10.835, 4.022], [5.848, 2.917, 6.248], [11.79, 11.477, 2.323]]}}, "structure_relaxed_by_dft": {"cubic_cell_side_angstrom": 11.978, "positions_angstrom": {"C": [[6.697, 3.45, 7.803], [0.784, 11.785, 3.899], [11.807, 9.631, 9.968], [5.955, 4.28, 5.025], [5.051, 11.004, 6.471], [3.127, 9.786, 2.56], [10.622, 10.066, 2.779], [0.803, 8.197, 0.313], [4.39, 11.735, 1.395], [2.479, 4.243, 8.562], [9.707, 6.454, 9.847], [4.339, 8.031, 7.236], [8.488, 7.982, 6.146], [2.398, 1.998, 1.379], [1.507, 1.293, 10.561], [5.148, 7.043, 3.909], [10.868, 1.514, 5.812], [1.173, 0.829, 6.804], [2.736, 10.324, 11.158], [2.862, 11.703, 8.639], [5.6, 7.609, 7.512], [2.598, 10.174, 8.269], [0.621, 6.731, 4.76], [1.812, 3.339, 5.312], [8.451, 8.48, 11.862], [8.417, 0.962, 7.356], [4.111, 2.244, 6.625], [11.279, 1.171, 1.451], [4.289, 2.707, 3.235], [6.593, 10.392, 6.655], [0.99, 11.208, 0.888], [6.067, 0.549, 8.751], [6.447, 1.539, 5.041], [3.309, 5.507, 6.008], [9.704, 2.179, 5.032], [3.055, 5.635, 8.893], [11.447, 9.94, 5.858], [1.288, 7.702, 7.383], [2.545, 9.393, 5.257], [10.007, 6.456, 8.329], [8.643, 10.397, 9.1], [2.166, 5.042, 2.853], [3.489, 0.365, 4.207], [11.102, 9.591, 7.365], [8.769, 11.493, 4.647], [11.188, 0.391, 8.847], [8.375, 8.883, 8.767], [8.571, 8.766, 4.819], [6.092, 10.797, 3.678]], "H": [[1.155, 0.829, 3.733], [1.383, 8.099, 1.233], [4.211, 0.752, 10.868], [8.46, 7.732, 0.684], [2.207, 0.668, 6.521], [9.387, 9.048, 11.92], [3.912, 4.262, 0.947], [2.871, 3.485, 9.25], [9.604, 3.229, 5.348], [9.484, 5.439, 10.199], [11.736, 7.962, 0.548], [9.249, 5.841, 7.819], [5.966, 3.975, 8.432], [8.084, 2.104, 9.85], [10.958, 5.964, 8.101], [2.502, 5.987, 2.403], [11.676, 6.409, 5.275], [5.746, 6.575, 7.862], [9.886, 2.181, 3.951], [1.123, 4.933, 2.51], [7.0, 6.893, 10.16], [8.372, 10.644, 10.141], [3.162, 8.684, 4.689], [0.327, 6.84, 3.706], [8.366, 6.908, 5.953], [11.213, 9.154, 2.592], [10.594, 6.776, 10.409], [7.501, 4.144, 7.537], [4.117, 5.554, 9.167], [5.213, 7.999, 4.439], [10.14, 2.811, 8.171], [7.623, 9.167, 0.084], [5.822, 0.334, 9.794], [9.744, 9.987, 2.123], [6.705, 11.435, 3.016], [1.937, 2.305, 10.525], [2.79, 8.758, 2.688], [11.307, 8.679, 10.213], [3.098, 2.001, 0.513], [4.971, 9.758, 9.605], [4.346, 7.125, 3.168], [0.498, 6.958, 7.539], [2.553, 6.064, 9.765], [4.958, 0.131, 0.544], [6.092, 6.883, 3.38], [10.933, 0.78, 9.846], [1.391, 4.242, 8.685], [5.604, 9.21, 1.466], [8.467, 8.11, 3.948], [0.06, 3.439, 7.254], [3.428, 7.952, 9.989], [11.047, 2.07, 2.029], [8.771, 11.827, 3.595], [6.989, 3.044, 2.597], [1.156, 7.433, 11.588], [10.428, 0.969, 0.783]], "Si": [[4.469, 0.48, 7.687], [7.343, 1.92, 8.566], [10.0, 10.029, 4.579], [3.319, 2.136, 4.839], [9.734, 8.196, 7.579], [8.283, 7.66, 10.189], [2.813, 10.721, 0.988], [3.527, 9.416, 9.776], [0.459, 2.45, 6.202], [7.4, 10.25, 4.876], [3.155, 3.637, 2.074], [8.239, 1.093, 5.485], [1.909, 5.192, 4.717], [11.954, 11.875, 5.597], [3.7, 1.089, 2.472], [10.562, 10.626, 8.856], [1.099, 0.63, 8.671], [4.944, 10.214, 2.35], [7.482, 11.453, 7.972], [2.957, 0.08, 10.451], [2.947, 6.782, 7.392], [4.888, 5.62, 5.076], [3.665, 9.714, 6.745], [0.914, 9.908, 11.497], [10.183, 1.422, 7.615], [6.053, 2.96, 3.759], [2.974, 3.755, 6.808], [0.953, 1.089, 0.461], [5.249, 0.017, 4.853], [0.952, 8.462, 5.65], [7.11, 8.67, 7.324], [0.818, 9.258, 8.331], [2.428, 10.82, 4.031], [5.815, 2.912, 6.237], [11.79, 11.495, 2.323]]}}, "run_times": ["melt and quenches on learned NEPs in LAMMPS, and an anneal on PET-MAD-S 1.6, 6 runs (140 atoms): 8,193 to 10,286 s each on 4 vCPUs (AMD EPYC).", "r²SCAN+rVV10 relaxation in VASP, 4 runs (140 atoms): 886 to 3,411 s each on 16 vCPUs (AMD EPYC).", "r²SCAN response to a field in VASP, 2 runs (140 atoms): 1,684 to 2,050 s each on 16 vCPUs (AMD EPYC).", "r²SCAN response to a field in VASP (again, by damped steps, as the Born charges had missed their sum rule), 2 runs (140 atoms): 3,123 to 6,695 s each on 16 vCPUs (AMD EPYC).", "r²SCAN+rVV10 force constants in VASP, 2 runs (140 atoms): 896 to 1,249 s each on 16 vCPUs (AMD EPYC).", "r²SCAN+rVV10 elastic constants in VASP, 4 runs (140 atoms): 1,181 to 3,726 s each on 16 vCPUs (AMD EPYC, Intel Xeon).", "HSE06 levels in VASP, 2 runs (140 atoms): 107 to 134 s each on 16 vCPUs (AMD EPYC, Intel Xeon).", "r²SCAN optical spectrum in VASP, 2 runs (140 atoms): 611 to 669 s each on 16 vCPUs (AMD EPYC)."]}